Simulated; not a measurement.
{"formula": "YMn2Ga4", "space_group": "I4/mmm", "property": "magnetocrystalline anisotropy and orbital moments", "method": {"name": "r²SCAN with spin–orbit coupling, in the projected form, by second variation, summed by tetrahedra", "program": "dft", "known_error": "On 20 ferromagnetic metals in our tests, given their measured structures and orders, it had the measured easy direction for 16 and the anisotropy constant within a factor of two for 10, but another order can reverse its sign. r²SCAN has no unique form for spins that can tilt. On 60 random magnets with small cells, in the DFT code but with smearing, older PAW data and coarser k-meshes, the spin–orbit part in its multicollinear form, which we trust less, differed from the projected form's by a median of 21%, and had the other sign for 6. In the projected form, second variation came within 10% of self-consistent runs for 56 of the 58 of those that had both."}, "notes": ["The anisotropy is for 0 K, and includes the dipolar energy. We haven't tested the orbital moments against measurements.", "The remaining notes are on the crystal's structure and ground state.", "r²SCAN can give a metal moments that are too large, or that the real one lacks, and can choose the wrong order."], "values": {"anisotropy_constant_MJ_per_m3": 0.17, "anisotropy_energy_meV_per_magnetic_atom": 0.063, "easy_axis": "c", "direction_is_clear_of_the_k_point_error": true, "orbital_moments_μB": {"spins along c": {"Mn": 0.009}, "spins along a": {"Mn": 0.013}}}, "structure": {"cell": {"a": 6.634, "c": 5.285}, "sites": [["Y", "2a", 0, 0, 0], ["Mn", "4d", 0, 0.5, 0.25], ["Ga", "8h", 0.3045, 0.3045, 0]], "relaxed_in": "r²SCAN", "starting_structure": "a calculated one from the Alexandria database"}, "ground_state": {"method": "r²SCAN", "program": "dft", "energy_above_hull_meV_per_atom": 72, "magnetic_order": "antiferromagnetic"}, "notes_on_the_results": {"notes": ["In the calculated order, spins are parallel out to 2.64 Å, and opposed in all of the Mn–Mn pairs at 4.69 Å and in none at 5.29 Å. The real crystal's pattern can be another.", "Spin–orbit coupling is added to the collinear state by second variation. In r²SCAN the spin moments within atomic spheres are Mn ±3.45 μB.", "The easy axis is c. Spins at right angles to it, along a, cost 0.063 meV per magnetic atom more, so K = 0.173 MJ/m³, to within about 0.008 from the k-points and how they are summed.", "In meV per magnetic atom, the energy along a less that along c is made of −0.063 from spin–orbit coupling in second variation with smearing, +0.005 from removing the smearing and +0.120 from the dipolar fields between the atoms (without a sample's shape). Half the change in each element's spin–orbit energy is Y +0.032, Mn −0.123, Ga +0.031. That splits what two elements cause together equally between them, and would add up to the first part if second order were exact.", "Orbital moments are means over a site's atoms, projected on orthogonalised (Löwdin) atomic orbitals, in second variation, and positive where parallel to the atom's spin.", "The dipolar part is summed over the spin density of the run without spin–orbit coupling. It leaves out each atom's field on itself, taking an atom to be all the points that lie nearest to it. With touching spheres as the atoms, it would be +0.117 meV per magnetic atom, in place of +0.120.", "In its projected form, r²SCAN sees the spin density only along the direction that is being tested, so a tilt of the spins away from that direction has no exchange field.", "The finest k-mesh has 1,792 points. The directions' energies are summed on it by tetrahedra, which have no smearing but converge more slowly with the k-mesh. The density, the spin and orbital moments and the elements' shares have a Gaussian smearing of 0.1 eV. The PAW data and the cutoff, of 528 eV, are the defaults of the DFT code."]}, "run_times": {"this_property": ["r²SCAN single point (14 atoms, 224 k-points, spin-polarised): 40 s on 4 vCPUs (Intel Xeon).", "NumPy and SciPy, dipolar sum over the spin density: 10 s on 4 vCPUs (Intel Xeon).", "r²SCAN single point with force-theorem magnetic anisotropy, continued from the converged state (14 atoms, 224 k-points, 1,792-point k-mesh for the non-self-consistent bands, spin-polarised): 7.1 min on 4 vCPUs (Intel Xeon).", "Together these used 32 vCPU-minutes."]}}